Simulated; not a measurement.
{"formula": "YFe2", "space_group": "Fd-3m", "property": "a structure, formation energy and energy above competing phases from up to four learned potentials", "method": {"name": "a look by learned potentials, starting from the crystal as relaxed in r²SCAN", "program": "UPET 0.3.1; MACE 0.3.16; ASE 3.30", "run_in": "the learned potential PET-OMATPES", "as_run": ["Learned potentials relaxed the crystal again, with its symmetry kept, so the structure and all values here come from their relaxations and not from DFT's. They give no moments and no gap. This is PET-OMATPES's structure."], "in_general": "Up to four learned potentials, and not DFT, relax the crystal, its elements and its likeliest competing phases: PET-MAD 1.6 and PET-OMATPES, which learned r²SCAN, and PET-OMat and MACE-MPA-0, which learned PBE. The first that suits it gives the values. None has dispersion or tells magnetic orders apart. For nine in ten dense, nonmagnetic crystals, volume was within 1% of r²SCAN's, and energy above competing phases within 25 meV per atom. ASE relaxes each structure, and our own scripts compare their energies. A gas is taken as a solid, with a fixed correction to r²SCAN's gas in the potentials that learned that functional.", "caveats": ["In our tests against r²SCAN, PET-OMATPES's formation energies were typically 0.1 eV too high for each Fe (with a scatter of 0.15)."]}, "notes": ["potential | learned from | space group | volume (Å³ per atom) | formation energy (eV per atom) | height above the lowest mixture (meV per atom) | height above the formula's lowest other listed structure (meV per atom)", "In our tests against r²SCAN, PET-OMATPES's formation energies were typically 0.1 eV too high for each Fe (with a scatter of 0.15).", "Fixed settings of the potentials' relaxations of a crystal and its competing phases, unless a run says otherwise: BFGS moves the atoms and the cell together, in steps of up to 0.15 Å, until the forces are under 0.003 eV/Å or ten energies in a row lie within 0.04 meV per atom. It stops after 300 steps, or fewer in a cell of over 20 atoms, and has then settled only if its energy moved by under 2 meV per atom in the last fifth of those steps."], "values": {"volume_in_a_learned_potential_at_its_own_relaxed_structure_in_Å³_per_atom": 16.55, "formation_energy_in_a_learned_potential_at_its_own_relaxed_structures_in_eV_per_atom": 0.029, "energy_above_competing_phases_in_a_learned_potential_at_its_own_relaxed_structures_in_meV_per_atom": 29}, "structure": {"origin_choice": 2, "cell": {"a": 7.36}, "sites": [["Y", "8a", 0.125, 0.125, 0.125], ["Fe", "16d", 0.5, 0.5, 0.5]], "relaxed_in": "r²SCAN", "starting_structure": "a calculated one from the Materials Project"}, "notes_on_the_results": {"notes": ["Learned potentials relaxed the crystal again, with its symmetry kept, so the structure and all values here come from their relaxations and not from DFT's. They give no moments and no gap. This is PET-OMATPES's structure.", "Relaxed YFe₂: space group Fd-3m, 6 atoms in the primitive cell, 16.55 Å³ per atom, 6.71 g/cm³", "{\"group\": \"Fd-3m\", \"origin\": 2, \"cell\": {\"a\": 7.352}, \"sites\": [[\"Y\", \"8a\", 0.125, 0.125, 0.125], [\"Fe\", \"16d\", 0.5, 0.5, 0.5]]}", "Neighbours: Y has 12 Fe at 3.05 Å and 4 Y at 3.18 Å. Fe has 6 Fe at 2.60 Å and 6 Y at 3.05 Å [icosahedron].", "PET-OMATPES | r²SCAN | Fd-3m | 16.55 | 0.029 | 29 | −5", "PET-OMat | PBE | Fd-3m | 15.84 | −0.040 | 4 | −7", "MACE-MPA-0 | PBE | Fd-3m | 16.29 | −0.066 | −12 | −9", "Each potential's energies are on its own scale. It relaxed the elements too, and the listed phases that were likeliest to compete: 9 compounds of other formulas and 2 other structures of this formula. In PET-OMATPES the energy above these competing phases is 29 meV per atom, which is the height above the mixture. The crystal lies within 5 meV per atom of the lowest other listed structure in that potential, which counts as a tie.", "PET-MAD is left out, since it learned from calculations without spin. Given the above, the following numbers count as no result, and can be far off. PET-MAD gave a volume of 14.81 Å³ per atom, a formation energy of −0.179 eV per atom, a height of 33 meV per atom above the lowest mixture and a height of 16 meV per atom above the formula's lowest other listed structure.", "In PET-OMATPES, the lowest mixture is 67% elemental Fe (space group Im-3m) and 33% elemental Y (space group P6_3/mmc), by atoms. In PET-OMat and MACE-MPA-0, it is 89% YFe₃ (from the Materials Project, space group R-3m) and 11% elemental Y (space group P6_3/mmc), by atoms. In PET-MAD, it is 75% Y₂Fe₁₇ (from the Materials Project, space group R-3m) and 25% elemental Y (space group P6_3/mmc), by atoms. In each potential, the formula's lowest other listed structure is YFe₂ (structure by analogy, space group P6_3/mmc).", "Relaxing the crystal took 3 steps in PET-OMATPES (from PET-OMat's result), 4 steps in PET-OMat and 2 steps in MACE-MPA-0."]}, "run_times": {"this_calculation": ["The learned potentials MACE-MPA-0, PET-MAD, PET-OMat and PET-OMATPES, relaxation in each, 17 runs: from 17 s (6 atoms) to 62 s (30 atoms) on 4 vCPUs, summing to 8.4 min."]}}